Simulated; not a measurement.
{"formula": "CdInIO6", "space_group": "P-31c", "property": "orbital make-up of the electronic states", "method": {"name": "r²SCAN, with Löwdin's projections of the states", "program": "our DFT code", "known_error": "In our tests on 61 crystals, our DFT code and VASP agreed within 0.05 eV on a centre and 1 point on a share nine times in ten, but another choice of orbitals often changes a share by 10 to 60% of itself, and typically moves a centre by 0.1 eV, or by 0.3 for an early metal's d and 0.7 for a metal's p."}, "notes": ["Our DFT code projects the states on free atoms' orbitals, made orthogonal by Löwdin's method, and our own script averages over energy, so counts and shares are approximate.", "A shell's centre is the mean energy of the middle 80% of its filled states, over all its element's atoms, and its marks are the means around their 10% and 90% points. Its count includes its share of the bonds, so a formally empty shell has one too.", "What a shell has below the lowest energy that is counted, as in the 2s bands of N, O and F, is left out, so its count can be short.", "In our tests against measurement (in arXiv:1505.05245 and arXiv:2007.11150), r²SCAN put the d states of Zn and Cd 1.6 to 3.2 eV too high.", "Energies are from the valence-band top, and states are counted down to −12 eV, or −17 for Cd 4d and In 5s. A shell may have gaps between its marks, so its centre is a mean and needn't be a level. Weight in a distant band can pull a mark far out, and the centre too.", "The shares of the highest filled and the lowest empty state are means over any states that are degenerate with them. Those within 0.3 eV can differ, since a flatter band nearby can outweigh that state.", "These states are calculated without spin–orbit coupling, which would split I 5p and In 5p.", "The remaining notes are on the crystal's structure and ground state.", "The gap of an oxide of Zn, Cd, In or tetravalent Sn in r²SCAN is often half the real one."], "caution": "Some of these results are doubtful; see the notes after them.", "values": {"filled_shells": {"Cd 4d": {"electrons_per_atom": 9.9, "centre_eV": -6.01, "lower_mark_eV": -6.8, "upper_mark_eV": -4.4}, "In 5s": {"electrons_per_atom": 0.5, "centre_eV": -5.05, "lower_mark_eV": -8.1, "upper_mark_eV": -3.7}, "In 5p": {"electrons_per_atom": 0.7, "centre_eV": -3.52, "lower_mark_eV": -6.7, "upper_mark_eV": -1.6}, "I 5p": {"electrons_per_atom": 1.4, "centre_eV": -5.93, "lower_mark_eV": -6.9, "upper_mark_eV": -4.3}, "O 2p": {"electrons_per_atom": 5.0, "centre_eV": -2.3, "lower_mark_eV": -6.0, "upper_mark_eV": -0.3}}, "shares_within_0.3_eV_of_the_valence_band_top_percent": {"O 2p": 96, "Cd 4d": 2, "the rest": 2}, "shares_within_0.3_eV_of_the_conduction_band_bottom_percent": {"O 2p": 25, "In 5s": 13, "In 5p": 1, "the rest": 62}, "shares_of_the_highest_filled_state_percent": {"O 2p": 95, "Cd 4d": 3, "the rest": 2}, "shares_of_the_lowest_empty_state_percent": {"O 2p": 20, "In 5s": 14, "the rest": 66}}, "structure": {"cell": {"a": 5.37, "c": 9.372}, "sites": [["Cd", "2b", 0, 0, 0], ["In", "2c", "1/3", "2/3", 0.25], ["I", "2d", "2/3", "1/3", 0.25], ["O", "12i", 0.038, 0.3817, 0.6361]], "relaxed_in": "r²SCAN", "starting_structure": "a calculated one from the Alexandria database"}, "ground_state": {"method": "r²SCAN", "program": "our DFT code", "energy_above_hull_meV_per_atom": 0, "magnetic_order": "none"}, "notes_on_the_results": {"notes": ["The rest of the states lies in shells that aren't named, such as most elements' outer s, or in no orbital, as between the atoms. At the conduction-band bottom it is so large that the named shells are a poor description. Most metals' empty p shells aren't projected on, so their neighbours' counts and shares take in part of that weight."]}, "run_times": {"this_property": ["Our DFT code, r²SCAN single point with density of states (18 atoms, 108 k-points, 864-point k-mesh for the density of states): 23 s on 16 vCPUs (Intel Xeon)."]}}